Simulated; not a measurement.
{"formula": "Tl2SeO3", "space_group": "C2/m", "property": "one free layer's structure and bands, and the energy to peel it off the crystal", "method": {"name": "r²SCAN+rVV10, with HSE06 for the gap that is marked so", "program": "dft", "known_error": "In our tests its exfoliation energies lay within the wide scatter of measurements for three crystals and 35% under the one measurement for a fourth, the gaps of 11 monolayers were on average a fifth narrower than tunnelling spectra give on a substrate (which itself narrows them), and the ionisation energies of three dichalcogenides were within 0.15 eV of the usual values on a substrate, so that with the narrow gaps their affinities came out 0.4 to 0.6 eV too large, while wide-gap BN's ionisation energy was 1.5 eV too small. Those tests were all without HSE06."}, "notes": ["Energies are for each Å² that the layer has in the crystal.", "The layer's other figures leave out spin–orbit coupling.", "The layer was relaxed with about 14 Å of vacuum between its images, keeping its symmetry, and wasn't tested for distortions or unstable vibrations. Its cell is converged to about 0.3% by its stress, with any steps made between relaxations in fixed cells.", "The space group and the ground state are the bulk crystal's, as are the sizes of the errors in the later notes, though their warnings about the method hold for the layer too.", "The remaining notes are on the crystal's structure and ground state.", "The gap in r²SCAN+rVV10 is typically 20 to 30% too narrow, by our tests.", "With spin–orbit coupling a gap in r²SCAN+rVV10 is usually too narrow, so it needn't be nearer the real one than the gap without."], "caution": "Some of these results are doubtful; see the notes after them.", "values": {"exfoliation_energy_meV_per_Å2": 18.1, "exfoliation_energy_meV_per_atom": 64, "exfoliation_energy_without_relaxing_the_layer_meV_per_Å2": 23.6, "layer_band_gap_eV": 3.77, "layer_gap_is_direct": null, "layer_least_direct_gap_eV": 3.78, "layer_least_direct_gap_at": "Γ", "layer_band_gap_hse06_eV": 4.3, "layer_band_gap_with_spin_orbit_eV": 3.61, "layer_ionisation_energy_eV": 5.46, "layer_electron_affinity_eV": 1.69, "layer_magnetic_order": "none", "layer_thickness_between_outermost_nuclei_Å": 5.06, "layer_strain_when_freed_percent": {"least": -5.7, "greatest": -2.9}, "layer_spacing_in_the_crystal_Å": 5.74, "shortest_contact_between_layers_Å": 2.84}, "structure": {"free_layer": {"layer_group_in_its_standard_setting": "p2_1/m11", "cell": {"a": 5.673, "b": 6.831, "gamma": 90.0}, "columns": ["element", "x", "y", "height_Å"], "atoms": [["Tl", 0.25, 0.184, -2.53], ["Tl", 0.75, 0.6321, -1.423], ["Tl", 0.25, 0.3679, 1.423], ["Tl", 0.75, 0.816, 2.53], ["Se", 0.75, 0.1404, -0.322], ["Se", 0.25, 0.8596, 0.322], ["O", 0.25, 0.8634, -1.361], ["O", 0.5176, 0.2917, -0.68], ["O", 0.9823, 0.2917, -0.68], ["O", 0.0176, 0.7083, 0.68], ["O", 0.4824, 0.7083, 0.68], ["O", 0.75, 0.1366, 1.361]], "relaxed_in": "r²SCAN+rVV10"}, "bulk_crystal": {"cell": {"a": 12.02, "b": 5.84, "c": 7.246, "beta": 107.17}, "sites": [["Tl", "4i", 0.0236, 0, 0.2321], ["Tl", "4i", 0.3561, 0, 0.1821], ["Se", "4i", 0.294, 0, 0.6746], ["O", "4i", 0.1484, 0, 0.5704], ["O", "8j", 0.1855, 0.2749, 0.1675]], "relaxed_in": "r²SCAN+rVV10", "starting_structure": "a calculated one from the Alexandria database"}}, "ground_state": {"method": "r²SCAN+rVV10", "program": "dft", "energy_above_hull_meV_per_atom": 14, "magnetic_order": "none"}, "notes_on_the_results": {"notes": ["The layer's gap comes out indirect, with its valence top at Γ and its conduction bottom at a point 0.9 of the way from Γ to S, but by under 0.1 eV, too little for the method to settle.", "In HSE06, by the DFT code, at the same positions and without spin–orbit coupling, the layer's gap is 4.30 eV, direct or nearly so. The crystal's gap in HSE06 is 3.07 eV.", "In the DFT code's r²SCAN+rVV10, the layer's gap is 3.61 eV with spin–orbit coupling and 3.77 eV without.", "The shortest contact between the crystal's layers is Tl–O, which may be partly a chemical bond, unlike those in the van der Waals crystals of our tests.", "The remaining notes are on the crystal's structure and ground state.", "The crystal's relaxation began in space group P-1 with 12 atoms in the primitive cell, and ended within 0.03 Å of the higher symmetry of space group C2/m.", "The crystal lies 14 meV per atom above another structure of this formula, one from OQMD in space group P2_1/c."]}, "run_times": {"this_property": ["r²SCAN+rVV10 single point, 13 runs (12 atoms, 80 k-points): 6 to 10 s each on 16 vCPUs, summing to 1.7 min.", "r²SCAN+rVV10 single point, 3 runs (12 atoms, cell with vacuum): from 20 s to 23 s (both of those: 16 k-points) on 4 vCPUs (Intel Xeon), summing to 64 s.", "r²SCAN+rVV10 relaxation in a fixed cell, 7 runs (12 atoms, 16 k-points, cell with vacuum): from 9 s (4 steps) to 14 s (6 steps) on 16 vCPUs, summing to 81 s.", "r²SCAN+rVV10 single point with band energies, 6 runs (12 atoms, cell with vacuum): from 9 s (16 k-points, bands at 26 k-points) to 13 s (16 k-points, bands at 40 k-points) on 16 vCPUs (AMD EPYC), summing to 66 s.", "HSE06 single point with band energies (12 atoms, 12 k-points, bands at 5 k-points, cell with vacuum): 22 s on 32 vCPUs (AMD EPYC).", "HSE06 single point with band energies (12 atoms, 48 k-points, bands at 3 k-points): 24 s on 16 vCPUs (AMD EPYC).", "r²SCAN+rVV10+SOC single point with band energies, 2 runs (12 atoms, 12 k-points, cell with vacuum): 15 s (with a search for the band edges over many further k-points) and 19 s (bands at 14 k-points) on 16 vCPUs (AMD EPYC).", "Together these used 98 vCPU-minutes."]}}